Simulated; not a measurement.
{"material": "a partly or wholly ordered cell of Ti₇₅Al₂₅", "nominal_atomic_percent": {"Al": 25, "Ti": 75}, "how_its_cells_were_made": "The learned potential PET-MAD-S 1.6 cooled 6 melts of about 99 atoms (starting temperature 1600 to 2100 K) at 18 to 190 K/ps, with its pressure corrected to DFT's, to 45% of their starting temperature, and then to 300 K in a few ps. VASP, in r²SCAN at one k-point, without spin, then relaxed each glass's atoms and volume at 0 K. So fast a quench leaves more disorder than a real glass has, and the composition may really crystallise or unmix.", "caution": "Some of these results are doubtful; see the notes after them.", "cell": "Number 1 of 5.", "atoms_in_the_cell": {"Al": 24, "Ti": 73}, "structure": {"method": "A learned potential's quench, relaxed in r²SCAN by VASP.", "cubic_cell_side_angstrom": 11.789, "positions_angstrom": {"Al": [[4.78, 1.33, 8.46], [0.93, 6.03, 3.41], [8.64, 0.51, 5.06], [10.55, 4.93, 9.52], [8.75, 7.27, 6.47], [8.31, 7.64, 2.22], [0.64, 11.05, 2.18], [8.18, 2.63, 3.57], [2.61, 1.5, 10.53], [9.2, 9.88, 7.09], [1.34, 3.31, 2.62], [1.69, 8.12, 8.18], [7.52, 1.52, 9.31], [0.52, 0.73, 6.81], [10.48, 4.15, 0.44], [10.73, 6.51, 1.74], [7.2, 6.77, 11.6], [6.19, 3.79, 8.76], [10.07, 11.7, 0.39], [5.17, 0.3, 1.86], [4.29, 8.81, 8.8], [5.65, 6.56, 9.41], [3.48, 7.1, 0.8], [2.13, 2.42, 8.02]], "Ti": [[1.17, 1.13, 4.14], [5.97, 2.96, 1.83], [1.77, 6.73, 5.77], [4.21, 11.18, 11.02], [3.5, 5.03, 2.68], [2.47, 8.95, 10.81], [3.72, 6.16, 7.62], [3.28, 7.85, 3.35], [10.64, 7.52, 8.51], [11.06, 5.42, 6.06], [3.18, 11.08, 3.78], [3.76, 2.47, 3.81], [5.93, 0.74, 4.42], [0.86, 8.92, 3.92], [8.6, 2.19, 0.92], [10.2, 9.5, 2.22], [3.39, 1.05, 5.97], [6.1, 4.38, 4.08], [6.92, 2.59, 6.16], [10.01, 2.22, 10.28], [6.29, 9.6, 1.96], [11.44, 8.59, 6.22], [7.98, 8.45, 9.38], [10.53, 1.29, 2.81], [5.2, 5.0, 11.74], [7.81, 4.03, 10.97], [1.3, 5.22, 8.09], [4.22, 3.67, 6.47], [10.89, 9.27, 11.02], [6.37, 5.46, 6.69], [6.24, 10.76, 9.38], [7.09, 0.03, 11.7], [2.63, 0.98, 1.6], [5.37, 8.69, 11.33], [8.62, 4.76, 5.25], [10.2, 7.27, 4.16], [8.0, 11.7, 2.47], [9.69, 6.89, 11.16], [3.39, 9.84, 1.42], [6.4, 8.59, 6.98], [1.82, 10.33, 6.06], [0.99, 8.28, 1.31], [4.67, 10.8, 6.93], [4.31, 6.05, 4.98], [3.2, 3.4, 0.51], [8.19, 5.94, 8.91], [10.45, 2.57, 5.42], [10.62, 4.18, 3.33], [2.85, 6.28, 10.18], [6.81, 7.18, 4.5], [3.74, 8.42, 6.09], [8.28, 9.52, 4.49], [8.24, 9.41, 0.06], [1.55, 3.79, 5.48], [9.7, 0.88, 7.66], [0.02, 0.76, 9.59], [11.37, 3.13, 7.76], [9.17, 11.02, 9.66], [8.77, 3.52, 7.78], [5.47, 9.67, 4.46], [5.74, 6.72, 2.14], [1.3, 5.32, 0.74], [1.26, 11.02, 11.28], [0.47, 7.01, 10.57], [8.16, 4.92, 1.95], [7.09, 11.57, 7.06], [3.67, 3.93, 9.56], [0.29, 1.88, 0.53], [5.39, 2.18, 11.09], [11.64, 10.18, 8.42], [2.5, 11.19, 8.59], [10.97, 10.96, 4.82], [0.95, 3.62, 10.36]]}}, "density": {"method": "The volume that VASP's r²SCAN gave after the learned potential's quench.", "known_error": "Against 31 measured amorphous metals it was 3% high on average, and its root-mean-square error in a change was 9%.", "g_per_cm3": 4.2}, "resistivity": {"method": "Calculated by the Kubo–Greenwood formula, in r²SCAN without spin, by our plane-wave PAW DFT code, at 500 eV on a shifted 3×3×3 mesh. The formula's delta function is broadened to a half-width of 0.1 eV at 1/e of its height. The conductivity is averaged over the axes. The structure is VASP's relaxed one, with no thermal motion, so the temperature enters only by the Fermi function. Spin–orbit coupling, localisation beyond the cell, and a real sample's impurities, voids and surfaces are left out.", "known_error": "It narrowly missed our bar on 93 measured amorphous metals with under 40% of Mn, Fe and Co. It was about 10% low on average, and the root-mean-square error of the logarithm was 26% (32% among films), against 53% for one constant. By a split made afterwards, the 71 that are based on transition metals give 21% against 28%, with 83% of clearly different pairs in the right order, where our bar is 85%. All ten that measure over 300 µΩ cm came out at 0.4 to 0.7 of that. Only one of the 93 held nitrogen, and none was a boride or phosphide of an early transition metal.", "at_300_k_microohm_cm": 216.0, "at_other_broadenings_microohm_cm": {"0.05 eV": 218.0, "0.2 eV": 204.0, "0.4 eV": 185.0}, "notes_on_the_results": {"cautions": ["The ten checked alloys that were calculated at over 200 µΩ cm came out at 0.5 to 1.4 of their measured values, and mostly too low."]}}, "density_of_states": {"method": "Our sums over the same levels, in r²SCAN without spin, by our plane-wave PAW DFT code, each broadened by exp(−x²/s²) with s = 0.15 eV, and counting both spins.", "known_error": "It wasn't checked against measurements. A measured Sommerfeld coefficient is larger than the bare one, by the electrons' coupling to vibrations and spins.", "at_the_fermi_level_per_ev_and_atom": 1.0}, "notes_on_the_results": {"caution": ["This cell is ordered, wholly or in part, by the strength of its Bragg reflections. So its values needn't be a glass's, and the glass's means leave it out."]}, "run_times": ["r²SCAN ground state and Kubo–Greenwood sums in our DFT code (97 atoms): 174 s on 16 vCPUs (AMD EPYC)."]}